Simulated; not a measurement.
{"material": "amorphous SiO₂/largely crystalline HfO₂ with an oxide layer of 75% P and 25% Li", "family": "dipole layers between amorphous silica and largely crystalline hafnia", "design": {"dopant": "Li", "codopant": "P", "share": 75}, "added_cations_1e14_per_cm2": {"Li": 1.81, "P": 5.44}, "method": "Learned potentials made this structure. NEP89 quenched the two films, and PET-MAD relaxed them, and then, with every mass set to 25 u, melted the middle of the stack at 5000 K, held it at 3200 K for 4.5 ps, cooled it to 1400 K in 9 ps and then to 100 K, and relaxed it. r²SCAN at 500 eV (PAW, Γ point, dipole correction) then relaxed it for up to 12 steps, towards 0.12 eV/Å. Atoms tagged 0 stayed where the potentials put them, and those tagged 2 moved as one body. The undoped stacks' and crystalline oxides' values were calculated beforehand in the DFT code, with the same PAW files. A threshold shift is the vacuum step of a blank, which is the same stack with a layer of HfO₂, less this stack's. In trials with P alone, no chain of bonds joined the silica to the hafnia in 3 of 16 cells. The shift of such a cell is that of two separate faces with the oxide between them, and not of a bonded gate stack.", "check_against_measurements": "This method missed its check: for six elements, differences between mean shifts were 0.32 V off, where 0.25 was allowed and predicting no change gives 0.44. That supports a large change's direction, and not its size. The other quantities are unchecked. No measured shift was compared for Li. No measured shift was compared for P.", "limits": "There is no silicon channel, gate metal or fixed charge, and the layer was put at the interface by hand. The potentials have no explicit long-range electrostatics. PET-MAD's energies favour large dipoles more than r²SCAN's do, so it probably exaggerates differences between layers. The slab's free faces can set its gap. The melt's height is fixed by an assumed volume for each oxide, which the added thickness mostly repeats.", "note": "This is one small glass. Its step scatters from glass to glass by 0.6 to 1.2 V, depending on the layer, so only the mean of many is a prediction. A state's shares are as the DFT code divides it among the atoms, and another division would give other shares.", "zero_of_the_shifts": "The blank only adds HfO₂ to HfO₂, which should shift nothing, yet its vacuum step lies 0.26 ± 0.05 V from that of the stack with no layer, for an unknown cause. So the zero of these shifts is unsure by about that much, and those from the blank were mostly more negative than the measured ones.", "threshold_shift_of_all_cells_V": {"mean": -0.681, "standard_error": 0.123, "cells": 127, "mean_from_the_stack_with_no_layer": -0.417}, "r2SCAN": {"vacuum_step_hafnia_less_silica_eV": -0.065, "slab_gap_eV": 3.981, "highest_filled_state_shares": {"Si": 0.0, "O": 0.95, "Hf": 0.05, "P": 0.0, "Li": 0.0}, "lowest_empty_state_shares": {"Si": 0.07, "O": 0.53, "Hf": 0.39, "P": 0.01, "Li": 0.01}, "threshold_shift_V": -1.852, "largest_force_left_eV_per_angstrom": 0.112, "dopants": {"Li": {"effective_coordination_number": 3.28, "oxygen_bond_angstrom": 1.935, "share_of_its_oxygens_on_Si": 0.0, "share_of_its_oxygens_on_Hf": 0.4}, "P": {"effective_coordination_number": 3.93, "oxygen_bond_angstrom": 1.537, "share_of_its_oxygens_on_Si": 0.04, "share_of_its_oxygens_on_Hf": 0.78}}, "Si_O_Si_bridges": 47, "oxygens_on_one_Si": 2, "O_O_bonds": 0}, "structure_from_the_learned_potentials": {"cell_angstrom": [10.5, 10.5, 30.0], "elements": "Si Si O O Si O Si O O O O O Si O O O Si O O O O Si O O Si O O O O O Si O O O O O O Si O O Si O O O Si O O O O O O Si O Si O O O Si O Si Si O Si Si Si Si Si O Si O Si O O O O Hf O Hf O O Hf O O Hf Hf Hf O Hf Hf O Hf O O O O O O O O Hf Hf O O O Hf Hf O Hf O O O O O Hf O O Hf Hf O O O Hf O O O O O Hf O O O Hf Hf O O O O Hf Hf Hf O O O O O O O O O O P O O P O P O P Li O O Li P O O O O P", "tags": "111011001010100101001111001110011000111011100111001000000111101000000110222122221111121121111222212122212212221121122211112111211122212211212121111111111111111111111111", "positions_angstrom": [[9.541, 7.51, 11.843], [9.954, 4.604, 11.543], [9.355, 7.569, 10.25], [8.092, 8.083, 7.945], [0.216, 2.875, 9.258], [8.16, 7.644, 12.697], [3.524, 4.917, 7.97], [3.116, 3.634, 7.026], [1.958, 9.458, 10.691], [4.098, 6.416, 5.479], [4.078, 3.081, 11.563], [0.769, 2.7, 6.05], [1.309, 9.576, 12.193], [2.774, 8.664, 6.449], [2.64, 6.227, 7.612], [7.705, 1.438, 9.863], [5.498, 5.743, 6.111], [0.192, 4.298, 10.105], [1.29, 6.825, 5.523], [4.812, 10.078, 6.043], [4.245, 8.245, 10.224], [4.442, 4.452, 10.75], [10.345, 6.09, 12.191], [4.017, 0.332, 11.041], [6.309, 0.128, 6.237], [5.06, 5.32, 7.617], [5.508, 8.031, 12.518], [4.278, 5.861, 11.566], [3.409, 4.55, 9.521], [6.863, 2.955, 7.68], [2.055, 2.389, 7.006], [5.176, 1.96, 9.465], [2.127, 8.693, 13.3], [10.346, 6.828, 7.864], [1.585, 2.335, 8.564], [8.13, 5.674, 8.958], [0.932, 0.661, 12.53], [7.527, 0.881, 11.386], [6.177, 1.592, 11.934], [6.619, 6.899, 6.055], [10.308, 1.716, 11.969], [10.416, 1.731, 10.352], [6.502, 6.789, 10.547], [3.594, 10.123, 8.478], [2.75, 7.057, 6.218], [8.329, 4.766, 11.354], [6.006, 4.328, 10.275], [7.278, 9.773, 11.458], [6.418, 1.572, 5.478], [9.166, 7.465, 5.623], [8.808, 1.202, 12.31], [3.431, 10.082, 6.871], [10.021, 4.987, 6.112], [7.791, 7.989, 6.338], [2.642, 0.963, 6.508], [6.151, 4.342, 5.504], [6.517, 0.387, 7.822], [5.074, 7.242, 11.184], [10.377, 8.814, 12.21], [3.448, 9.668, 10.048], [4.832, 1.718, 11.039], [9.66, 3.036, 8.033], [7.248, 5.362, 10.273], [9.029, 7.041, 8.784], [10.364, 6.546, 6.253], [6.956, 3.012, 6.047], [6.589, 1.735, 8.707], [8.534, 3.008, 5.651], [9.867, 3.431, 6.458], [10.367, 3.3, 12.456], [6.957, 8.74, 12.667], [7.341, 9.453, 5.784], [6.011, 7.453, 24.516], [8.403, 9.202, 22.509], [3.203, 0.452, 24.464], [0.096, 4.506, 19.238], [5.682, 2.203, 22.705], [9.82, 0.449, 22.994], [6.01, 0.453, 24.516], [3.154, 9.204, 22.507], [1.587, 7.269, 14.617], [7.748, 1.923, 16.29], [1.094, 1.096, 17.924], [8.655, 2.169, 20.192], [5.227, 2.102, 19.91], [7.154, 9.202, 24.094], [2.467, 7.447, 16.312], [4.509, 7.846, 17.203], [4.569, 7.453, 22.99], [6.954, 3.451, 20.054], [0.145, 9.931, 19.313], [7.01, 0.975, 20.485], [5.865, 5.802, 19.915], [5.682, 5.702, 22.704], [3.153, 2.204, 22.507], [0.761, 0.449, 24.52], [3.153, 5.706, 22.507], [4.119, 9.282, 18.433], [8.451, 3.953, 24.468], [3.744, 5.658, 20.303], [1.906, 5.7, 24.094], [6.01, 3.954, 24.518], [0.431, 9.201, 22.706], [4.582, 0.447, 14.131], [7.156, 5.702, 24.095], [1.906, 2.2, 24.094], [1.263, 5.263, 14.813], [7.155, 2.201, 24.095], [0.761, 3.95, 24.522], [3.201, 3.952, 24.463], [10.029, 6.336, 18.503], [1.626, 8.442, 19.628], [8.403, 2.204, 22.51], [7.891, 7.253, 18.398], [4.179, 7.537, 20.903], [3.203, 7.453, 24.466], [9.818, 7.45, 22.995], [4.57, 3.953, 22.99], [9.658, 0.446, 20.89], [4.505, 0.428, 20.836], [6.123, 1.44, 18.15], [9.64, 1.696, 16.918], [0.431, 5.7, 22.708], [6.73, 8.386, 19.576], [1.428, 2.918, 19.628], [4.358, 3.787, 20.834], [0.43, 2.201, 22.709], [3.422, 9.305, 20.274], [9.061, 0.526, 18.521], [9.252, 8.546, 19.786], [0.762, 7.45, 24.519], [1.907, 9.199, 24.093], [9.818, 3.95, 22.995], [9.65, 3.863, 20.854], [8.452, 7.453, 24.469], [8.452, 0.451, 24.467], [3.536, 6.486, 18.394], [1.49, 6.96, 18.224], [4.57, 0.454, 22.991], [7.738, 9.628, 20.596], [5.681, 9.203, 22.704], [6.282, 7.136, 17.247], [8.403, 5.704, 22.509], [1.716, 5.612, 19.84], [7.696, 5.174, 18.419], [2.714, 3.416, 15.733], [5.305, 2.45, 15.96], [3.471, 1.884, 18.653], [10.362, 8.013, 15.17], [1.905, 0.456, 20.068], [5.428, 9.963, 14.838], [4.716, 8.707, 15.317], [9.824, 10.385, 15.836], [6.453, 4.645, 19.135], [9.432, 3.028, 18.428], [6.291, 1.57, 16.651], [6.759, 9.559, 14.065], [1.39, 4.122, 15.896], [3.931, 2.148, 14.728], [5.335, 3.96, 18.353], [8.538, 8.405, 16.81], [4.072, 3.33, 17.097], [9.855, 8.946, 16.308], [0.21, 3.116, 15.824], [6.091, 0.052, 16.163], [1.284, 4.835, 17.285], [0.394, 8.82, 17.466], [2.021, 1.661, 19.056]]}, "structure_after_r2SCAN": {"cell_angstrom": [10.5, 10.5, 30.0], "elements": "Si Si O O Si O Si O O O O O Si O O O Si O O O O Si O O Si O O O O O Si O O O O O O Si O O Si O O O Si O O O O O O Si O Si O O O Si O Si Si O Si Si Si Si Si O Si O Si O O O O Hf O Hf O O Hf O O Hf Hf Hf O Hf Hf O Hf O O O O O O O O Hf Hf O O O Hf Hf O Hf O O O O O Hf O O Hf Hf O O O Hf O O O O O Hf O O O Hf Hf O O O O Hf Hf Hf O O O O O O O O O O P O O P O P O P Li O O Li P O O O O P", "tags": "111011001010100101001111001110011000111011100111001000000111101000000110222122221111121121111222212122212212221121122211112111211122212211212121111111111111111111111111", "positions_angstrom": [[9.64, 7.515, 11.845], [9.941, 4.576, 11.526], [9.386, 7.596, 10.247], [8.092, 8.083, 7.945], [0.214, 2.87, 9.254], [8.292, 7.8, 12.723], [3.524, 4.917, 7.97], [3.116, 3.634, 7.026], [1.998, 9.498, 10.612], [4.098, 6.416, 5.479], [4.101, 3.149, 11.56], [0.769, 2.7, 6.05], [1.442, 9.644, 12.145], [2.774, 8.664, 6.449], [2.64, 6.227, 7.612], [7.731, 1.468, 9.829], [5.498, 5.743, 6.111], [0.194, 4.287, 10.091], [1.29, 6.825, 5.523], [4.812, 10.078, 6.043], [4.367, 8.334, 10.3], [4.442, 4.531, 10.76], [10.311, 6.042, 12.147], [4.028, 0.4, 11.05], [6.309, 0.128, 6.237], [5.06, 5.32, 7.617], [5.636, 8.083, 12.614], [4.327, 5.939, 11.588], [3.4, 4.606, 9.533], [6.863, 2.955, 7.68], [2.055, 2.389, 7.006], [5.18, 1.984, 9.454], [2.483, 9.036, 13.231], [10.346, 6.828, 7.864], [1.585, 2.335, 8.564], [8.13, 5.674, 8.958], [0.945, 0.681, 12.475], [7.542, 0.907, 11.346], [6.217, 1.66, 11.886], [6.619, 6.899, 6.055], [10.308, 1.715, 11.944], [10.399, 1.718, 10.326], [6.583, 6.813, 10.624], [3.594, 10.123, 8.478], [2.75, 7.057, 6.218], [8.314, 4.682, 11.325], [5.982, 4.386, 10.235], [7.27, 9.803, 11.369], [6.418, 1.572, 5.478], [9.166, 7.465, 5.623], [8.817, 1.189, 12.286], [3.431, 10.082, 6.871], [10.021, 4.987, 6.112], [7.791, 7.989, 6.338], [2.642, 0.963, 6.508], [6.151, 4.342, 5.504], [6.517, 0.387, 7.822], [5.173, 7.312, 11.266], [10.645, 8.682, 12.258], [3.511, 9.71, 10.057], [4.847, 1.785, 11.04], [9.66, 3.036, 8.033], [7.26, 5.366, 10.284], [9.029, 7.041, 8.784], [10.364, 6.546, 6.253], [6.956, 3.012, 6.047], [6.589, 1.735, 8.707], [8.534, 3.008, 5.651], [9.867, 3.431, 6.458], [10.372, 3.284, 12.44], [7.064, 8.864, 12.684], [7.341, 9.453, 5.784], [6.562, 8.212, 24.606], [8.954, 9.961, 22.599], [3.754, 1.212, 24.554], [0.594, 5.242, 19.308], [6.233, 2.962, 22.795], [10.371, 1.208, 23.084], [6.561, 1.212, 24.607], [3.705, 9.963, 22.597], [2.082, 7.857, 14.787], [8.226, 2.552, 16.379], [1.611, 1.835, 18.014], [9.191, 2.929, 20.35], [5.778, 2.802, 19.944], [7.706, 9.961, 24.184], [2.968, 8.107, 16.458], [5.053, 8.472, 17.367], [5.12, 8.212, 23.08], [7.474, 4.168, 20.169], [0.709, 10.679, 19.424], [7.558, 1.707, 20.556], [6.328, 6.483, 19.947], [6.233, 6.461, 22.794], [3.704, 2.963, 22.597], [1.312, 1.209, 24.61], [3.704, 6.465, 22.598], [4.666, 9.95, 18.537], [9.002, 4.713, 24.558], [4.236, 6.372, 20.43], [2.457, 6.459, 24.185], [6.561, 4.713, 24.608], [0.982, 9.96, 22.797], [4.939, 0.965, 14.226], [7.707, 6.461, 24.185], [2.457, 2.96, 24.185], [1.733, 5.89, 14.902], [7.706, 2.961, 24.185], [1.312, 4.71, 24.613], [3.752, 4.712, 24.553], [10.572, 7.09, 18.55], [2.174, 9.19, 19.747], [8.954, 2.963, 22.6], [8.466, 7.98, 18.501], [4.717, 8.269, 20.991], [3.754, 8.212, 24.556], [10.37, 8.21, 23.085], [5.121, 4.713, 23.08], [10.22, 1.213, 20.976], [5.052, 1.173, 20.91], [6.565, 1.95, 18.166], [10.121, 2.376, 17.043], [0.982, 6.46, 22.798], [7.302, 9.079, 19.703], [1.944, 3.669, 19.692], [4.883, 4.497, 20.875], [0.981, 2.96, 22.8], [3.972, 10.036, 20.38], [9.583, 1.17, 18.596], [9.836, 9.272, 19.905], [1.314, 8.21, 24.61], [2.458, 9.958, 24.184], [10.37, 4.709, 23.086], [10.184, 4.631, 20.951], [9.003, 8.212, 24.559], [9.003, 1.21, 24.557], [4.048, 7.13, 18.502], [2.016, 7.712, 18.364], [5.121, 1.213, 23.082], [8.306, 10.362, 20.666], [6.232, 9.963, 22.794], [6.857, 7.833, 17.354], [8.954, 6.464, 22.6], [2.201, 6.353, 19.952], [8.296, 5.905, 18.611], [3.206, 4.072, 15.835], [5.765, 2.983, 15.992], [3.991, 2.65, 18.701], [10.91, 8.718, 15.299], [2.469, 1.218, 20.149], [5.825, 10.482, 14.88], [5.106, 9.28, 15.466], [10.383, 11.104, 15.912], [7.004, 5.347, 19.215], [9.939, 3.713, 18.547], [6.778, 2.125, 16.676], [6.972, 9.88, 13.962], [1.876, 4.766, 16.013], [4.298, 2.661, 14.898], [6.012, 4.598, 18.335], [9.093, 9.154, 16.928], [4.644, 4.002, 17.149], [10.415, 9.676, 16.42], [0.693, 3.778, 15.922], [6.684, 0.622, 16.059], [1.774, 5.5, 17.378], [0.96, 9.577, 17.57], [2.549, 2.415, 19.128]]}, "run_times": ["melt and quench of 2 cells with the learned potential PET-MAD, 64 runs (168 atoms): 2,181 to 4,657 s each on 4 vCPUs (AMD EPYC, Intel Xeon).", "r²SCAN relaxation, 128 runs (168 atoms): 106 to 568 s each on 16 vCPUs (AMD EPYC, Intel Xeon).", "HSE06 single point, 4 runs (168 atoms): 390 to 736 s each on 16 vCPUs (AMD EPYC, Intel Xeon)."]}